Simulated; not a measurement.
{"formula": "Ca4IrO6", "space_group": "R-3c", "property": "electric field gradients and quadrupole couplings", "method": {"name": "r²SCAN", "program": "dft", "known_error": "These runs use the DFT code's usual PAW data, as the ground state did."}, "notes": ["The gradients are for atoms at rest. Vzz is the tensor's principal value of largest size. A coupling is the size of eQVzz/h, for the isotope's tabulated quadrupole moment Q (Stone, IAEA, INDC(NDS)-0833, 2021). A site's number counts its element's sites in the structure's order.", "Spin–orbit coupling is left out, which can move the gradients at and beside Ir. In our tests it moved some heavy elements' by next to nothing, and Bi's in Bi₂Se₃ by over half.", "The gradient at Ir depends on how its open d shell is filled, which spin–orbit coupling, left out here, can change. In our tests on four salts of Fe with nearly degenerate d orbitals, the splittings were mostly 1.6 to 3 times too large.", "The remaining notes are on the crystal's structure and ground state.", "Without a U, r²SCAN can turn an insulating oxide or halide with moments into a metal.", "The magnetic orders were compared without spin–orbit coupling, which is strong on Ir, and can change which is lowest.", "r²SCAN can give a metal moments that are too large, or that the real one lacks, and can choose the wrong order."], "caution": "Some of these results are doubtful; see the notes after them.", "values": {"sites": {"Ca1": {"Vzz_1e21_V_per_m2": -5.53, "asymmetry": 0.1, "isotope": "43Ca", "quadrupole_coupling_size_MHz": 5.46, "highest_NQR_line_MHz": 1.17}, "Ca2": {"Vzz_1e21_V_per_m2": -2.18, "asymmetry": 0.14, "isotope": "43Ca", "quadrupole_coupling_size_MHz": 2.15, "highest_NQR_line_MHz": 0.459}, "Ir": {"Vzz_1e21_V_per_m2": -26.4, "asymmetry": 0.69, "Vzz_axis": "at 77° to its shortest bond (to O)", "isotope": "191Ir", "quadrupole_coupling_size_MHz": 520, "highest_NQR_line_MHz": 280}, "O": {"Vzz_1e21_V_per_m2": 8.72, "asymmetry": 0.14, "isotope": "17O", "quadrupole_coupling_size_MHz": 5.4, "highest_NQR_line_MHz": 1.61}}}, "structure": {"cell": {"a": 9.328, "c": 11.144}, "sites": [["Ca", "6a", 0, 0, 0.25], ["Ca", "18e", 0.3615, 0, 0.25], ["Ir", "6b", 0, 0, 0], ["O", "36f", 0.0321, 0.1918, 0.3959]], "relaxed_in": "r²SCAN", "starting_structure": "a measured one from the Crystallography Open Database"}, "ground_state": {"method": "r²SCAN", "program": "dft", "energy_above_hull_meV_per_atom": 30, "magnetic_order": "ferromagnetic", "kind_of_order_is_decided_in_this_method": false}, "notes_on_the_results": {"notes": ["By Löwdin's projections in the DFT code, Ir's d orbitals hold 7.07 electrons, and dxy + dx²−y² − (dxz + dyz)/2 − dz² is −0.43, with z along the axis of Vzz. These counts move charge from anions to cations, so they compare only between sites with like neighbours, and to about 0.03 electron. A positive imbalance makes Vzz more positive, but uneven p orbitals, which aren't counted, often outweigh it.", "The gradient at Ir is less sure than the known error says.", "At Ca1, Ca2 and O, a coarser mesh of k-points may change the gradient by up to a quarter, or by 0.04 × 10²¹ V/m² where it is small.", "The gradients are those of the magnetic state, whose order, uneven filling of the orbitals or slight distortion can give a site a gradient or an asymmetry that the structure's symmetry forbids. Where it makes a site's atoms differ, the largest is given. Vzz runs from +7.60 to +8.72 at O. An NQR line leaves out the hyperfine field of that order, which would split it.", "The remaining notes are on the crystal's structure and ground state.", "The magnetic order is undecided, since the lowest states are too close to rank with confidence.", "A distortion to a lower symmetry strains the crystal by up to 1.0% and shifts atoms by up to 0.03 Å, which is averaged out in the structure that is given.", "We don't give the band gap with spin–orbit coupling, which is in doubt."]}, "run_times": {"this_property": ["r²SCAN single point with electric field gradients (22 atoms, 700 k-points, spin-polarised): 3.0 min on 16 vCPUs (Intel Xeon).", "r²SCAN single point with electric field gradients on a coarser k-mesh as a check (22 atoms, 320 k-points, spin-polarised): 2.2 min on 16 vCPUs (Intel Xeon).", "r²SCAN single point (22 atoms, 320 k-points, spin-polarised): 52 s on 16 vCPUs (AMD EPYC).", "Together these used 98 vCPU-minutes."]}}